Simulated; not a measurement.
{"material": "amorphous SiO₂/largely crystalline HfO₂ with an oxide layer of 50% Be and 50% Ge", "family": "dipole layers between amorphous silica and largely crystalline hafnia", "design": {"dopant": "Be", "codopant": "Ge", "share": 50}, "added_cations_1e14_per_cm2": {"Be": 3.63, "Ge": 3.63}, "method": "Learned potentials made this structure. NEP89 quenched the two films, and PET-MAD relaxed them, and then, with every mass set to 25 u, melted the middle of the stack at 5000 K, held it at 3200 K for 4.5 ps, cooled it to 1400 K in 9 ps and then to 100 K, and relaxed it. r²SCAN at 500 eV (PAW, Γ point, dipole correction) then relaxed it for up to 12 steps, towards 0.12 eV/Å. Atoms tagged 0 stayed where the potentials put them, and those tagged 2 moved as one body. The undoped stacks' and crystalline oxides' values were calculated beforehand in the DFT code, with the same PAW files. A threshold shift is the vacuum step of a blank, which is the same stack with a layer of HfO₂, less this stack's.", "check_against_measurements": "This method missed its check: for six elements, differences between mean shifts were 0.32 V off, where 0.25 was allowed and predicting no change gives 0.44. That supports a large change's direction, and not its size. The other quantities are unchecked. No measured shift was compared for Be. No measured shift was compared for Ge.", "limits": "There is no silicon channel, gate metal or fixed charge, and the layer was put at the interface by hand. The potentials have no explicit long-range electrostatics. PET-MAD's energies favour large dipoles more than r²SCAN's do, so it probably exaggerates differences between layers. The slab's free faces can set its gap. The melt's height is fixed by an assumed volume for each oxide, which the added thickness mostly repeats.", "note": "This is one small glass. Its step scatters from glass to glass by 0.6 to 1.2 V, depending on the layer, so only the mean of many is a prediction. A state's shares are as the DFT code divides it among the atoms, and another division would give other shares.", "zero_of_the_shifts": "The blank only adds HfO₂ to HfO₂, which should shift nothing, yet its vacuum step lies 0.26 ± 0.05 V from that of the stack with no layer, for an unknown cause. So the zero of these shifts is unsure by about that much, and those from the blank were mostly more negative than the measured ones.", "threshold_shift_of_all_cells_V": {"mean": 0.158, "standard_error": 0.072, "cells": 126, "mean_from_the_stack_with_no_layer": 0.423}, "r2SCAN": {"vacuum_step_hafnia_less_silica_eV": -1.591, "slab_gap_eV": 4.126, "highest_filled_state_shares": {"O": 0.95, "Si": 0.03, "Hf": 0.0, "Be": 0.01, "Ge": 0.0}, "lowest_empty_state_shares": {"O": 0.55, "Si": 0.01, "Hf": 0.23, "Be": 0.01, "Ge": 0.21}, "threshold_shift_V": -0.111, "largest_force_left_eV_per_angstrom": 0.097, "dopants": {"Be": {"effective_coordination_number": 3.32, "oxygen_bond_angstrom": 1.597, "share_of_its_oxygens_on_Si": 0.45, "share_of_its_oxygens_on_Hf": 0.36}, "Ge": {"effective_coordination_number": 3.96, "oxygen_bond_angstrom": 1.761, "share_of_its_oxygens_on_Si": 0.15, "share_of_its_oxygens_on_Hf": 0.69}}, "Si_O_Si_bridges": 42, "oxygens_on_one_Si": 11, "O_O_bonds": 0}, "structure_from_the_learned_potentials": {"cell_angstrom": [10.5, 10.5, 28.0], "elements": "O O O O O Si Si Si Si O Si Si O O O O O O O O Si Si O O Si Si O O O O Si O O Si Si O O Si O O Si Si Si Si O Si O O O O O O Si Si O O O Si O O O O O Si O O O O O Si O O Hf O Hf Hf Hf Hf O O O O O O O O O O O Hf O O O O O O O O O O O O O O Hf Hf Hf O O O O O Hf Hf Hf O O O O O Hf Hf Hf Hf Hf Hf O Hf O Hf Hf O O O O O Hf Hf O O Hf O O O O Be Ge O O Ge O Be O O O Ge O O O Ge Be Be O O", "tags": "01101001111001001110010101100011110000111111101110000111000000000011100122111121112121122122212112121221121221212121121212212222112211112122211211111111111111111111", "positions_angstrom": [[1.5, 6.109, 8.421], [8.216, 0.998, 11.764], [0.565, 3.753, 10.101], [9.453, 1.032, 5.095], [1.353, 8.237, 12.304], [4.208, 8.184, 6.1], [9.647, 2.476, 5.889], [9.118, 8.846, 15.281], [0.446, 8.873, 11.194], [4.005, 9.474, 10.741], [7.138, 3.969, 9.334], [3.072, 6.487, 8.288], [7.533, 4.379, 7.791], [9.751, 6.113, 9.611], [8.498, 3.562, 5.476], [2.8, 2.696, 7.414], [2.197, 1.642, 9.68], [3.281, 3.947, 9.807], [3.775, 0.165, 13.167], [9.347, 2.106, 7.453], [7.524, 4.675, 6.204], [9.872, 4.795, 10.535], [7.769, 8.031, 7.533], [2.268, 3.106, 12.017], [6.704, 9.218, 7.563], [0.239, 7.044, 8.771], [8.79, 6.129, 14.767], [3.265, 4.152, 5.329], [8.193, 6.123, 5.82], [9.105, 8.671, 5.293], [2.027, 3.101, 10.407], [4.1, 5.044, 11.985], [9.162, 0.562, 9.556], [6.902, 1.719, 11.117], [9.963, 10.041, 5.606], [0.976, 9.902, 5.086], [5.645, 8.907, 6.378], [2.952, 1.328, 8.278], [5.74, 0.505, 11.024], [4.089, 10.462, 18.111], [4.306, 5.08, 10.371], [4.696, 9.834, 12.207], [9.341, 0.061, 11.064], [3.004, 4.259, 12.922], [9.246, 8.938, 11.266], [2.338, 2.895, 5.857], [6.48, 2.847, 12.181], [3.785, 6.499, 9.759], [5.834, 4.781, 9.871], [3.351, 7.867, 7.453], [0.69, 3.065, 5.725], [9.98, 10.101, 7.228], [4.397, 5.188, 5.968], [4.975, 10.233, 9.69], [5.94, 9.176, 8.994], [1.826, 5.26, 13.552], [5.934, 4.643, 5.764], [2.359, 10.478, 5.702], [3.961, 5.355, 7.536], [3.424, 9.337, 5.28], [2.252, 0.192, 7.334], [2.692, 1.472, 5.107], [4.458, 0.77, 8.542], [8.807, 7.499, 6.426], [10.143, 7.243, 7.29], [4.354, 6.725, 5.353], [0.717, 8.318, 9.66], [8.416, 4.128, 10.309], [6.843, 2.355, 9.619], [9.003, 0.622, 8.01], [7.481, 0.161, 7.58], [0.45, 0.064, 11.355], [3.967, 5.024, 22.485], [5.117, 3.273, 22.909], [0.249, 6.731, 17.547], [2.474, 4.891, 15.586], [3.159, 4.84, 18.826], [0.294, 10.325, 17.492], [10.367, 3.283, 22.913], [1.641, 10.242, 19.23], [6.491, 4.44, 14.406], [9.267, 8.248, 16.853], [2.675, 3.281, 22.86], [0.707, 3.846, 15.493], [5.438, 5.024, 21.096], [8.914, 2.115, 16.927], [1.537, 3.178, 19.277], [5.437, 8.526, 21.093], [10.364, 10.282, 22.908], [7.988, 8.563, 18.793], [7.922, 10.28, 22.859], [7.964, 8.53, 20.902], [5.438, 1.528, 21.091], [6.819, 3.316, 19.211], [2.673, 10.278, 22.856], [9.322, 3.243, 19.056], [9.531, 10.483, 15.713], [2.717, 1.533, 20.901], [9.579, 5.077, 17.295], [2.715, 8.532, 20.896], [1.353, 8.661, 17.277], [5.114, 10.276, 22.906], [5.112, 6.774, 22.908], [3.614, 3.78, 14.332], [5.331, 6.758, 17.432], [1.303, 10.283, 21.383], [2.828, 1.567, 18.817], [7.966, 5.029, 20.904], [10.363, 6.779, 22.909], [1.495, 6.923, 19.183], [7.921, 6.783, 22.859], [5.965, 7.106, 15.274], [6.556, 3.277, 21.384], [7.876, 1.654, 18.821], [1.306, 3.283, 21.385], [4.086, 6.716, 19.094], [6.746, 6.744, 19.197], [7.967, 1.532, 20.903], [6.874, 10.336, 19.37], [7.924, 3.28, 22.86], [0.178, 3.346, 17.553], [3.965, 8.526, 22.482], [9.216, 8.529, 22.487], [8.117, 5.056, 18.761], [6.552, 6.776, 21.384], [9.219, 5.029, 22.488], [2.671, 6.781, 22.852], [3.97, 1.526, 22.484], [3.722, 8.013, 16.947], [10.228, 4.958, 13.958], [6.554, 10.278, 21.383], [0.187, 8.532, 21.097], [9.059, 3.386, 13.756], [9.258, 6.903, 18.998], [7.154, 1.571, 14.454], [4.037, 3.076, 18.638], [9.219, 1.532, 22.488], [2.853, 8.423, 18.756], [0.189, 1.535, 21.097], [2.716, 5.026, 20.899], [1.301, 6.78, 21.38], [5.017, 9.795, 15.344], [9.278, 10.322, 18.695], [0.187, 5.03, 21.095], [1.546, 6.692, 15.812], [1.231, 8.587, 13.787], [8.074, 1.039, 15.787], [10.309, 8.42, 14.361], [2.405, 9.027, 14.761], [7.357, 3.138, 13.664], [4.041, 5.238, 16.933], [6.133, 8.662, 14.471], [6.331, 8.63, 17.53], [7.616, 9.138, 14.851], [5.644, 8.82, 12.949], [7.151, 5.811, 15.256], [10.056, 5.26, 12.043], [1.588, 4.902, 17.578], [6.777, 0.789, 17.03], [5.423, 10.058, 17.012], [2.384, 8.072, 15.981], [3.643, 9.891, 14.484], [6.97, 5.447, 17.018], [1.338, 1.533, 17.308]]}, "structure_after_r2SCAN": {"cell_angstrom": [10.5, 10.5, 28.0], "elements": "O O O O O Si Si Si Si O Si Si O O O O O O O O Si Si O O Si Si O O O O Si O O Si Si O O Si O O Si Si Si Si O Si O O O O O O Si Si O O O Si O O O O O Si O O O O O Si O O Hf O Hf Hf Hf Hf O O O O O O O O O O O Hf O O O O O O O O O O O O O O Hf Hf Hf O O O O O Hf Hf Hf O O O O O Hf Hf Hf Hf Hf Hf O Hf O Hf Hf O O O O O Hf Hf O O Hf O O O O Be Ge O O Ge O Be O O O Ge O O O Ge Be Be O O", "tags": "01101001111001001110010101100011110000111111101110000111000000000011100122111121112121122122212112121221121221212121121212212222112211112122211211111111111111111111", "positions_angstrom": [[1.5, 6.109, 8.421], [8.157, 1.018, 11.744], [0.55, 3.73, 10.069], [9.453, 1.032, 5.095], [1.226, 8.182, 12.342], [4.208, 8.184, 6.1], [9.647, 2.476, 5.889], [8.992, 8.955, 15.295], [0.352, 8.842, 11.218], [3.971, 9.456, 10.714], [7.11, 3.958, 9.324], [3.072, 6.487, 8.288], [7.533, 4.379, 7.791], [9.717, 6.057, 9.554], [8.498, 3.562, 5.476], [2.8, 2.696, 7.414], [2.197, 1.633, 9.685], [3.275, 3.937, 9.815], [3.684, 0.169, 13.118], [9.347, 2.106, 7.453], [7.524, 4.675, 6.204], [9.846, 4.757, 10.496], [7.769, 8.031, 7.533], [2.217, 3.122, 12.018], [6.704, 9.218, 7.563], [0.22, 7.018, 8.77], [8.658, 6.132, 14.729], [3.265, 4.152, 5.329], [8.193, 6.123, 5.82], [9.105, 8.671, 5.293], [2.012, 3.096, 10.402], [4.044, 5.054, 11.998], [9.152, 0.564, 9.556], [6.838, 1.729, 11.102], [9.963, 10.041, 5.606], [0.976, 9.902, 5.086], [5.645, 8.907, 6.378], [2.952, 1.328, 8.278], [5.69, 0.501, 11.02], [3.933, 10.54, 18.094], [4.288, 5.077, 10.385], [4.635, 9.842, 12.184], [9.281, 0.06, 11.066], [2.929, 4.285, 12.928], [9.153, 8.939, 11.264], [2.338, 2.895, 5.857], [6.381, 2.859, 12.148], [3.774, 6.495, 9.762], [5.818, 4.783, 9.881], [3.351, 7.867, 7.453], [0.69, 3.065, 5.725], [9.98, 10.101, 7.228], [4.397, 5.188, 5.968], [4.955, 10.218, 9.68], [5.938, 9.171, 8.994], [1.736, 5.284, 13.54], [5.934, 4.643, 5.764], [2.359, 10.478, 5.702], [3.961, 5.355, 7.536], [3.424, 9.337, 5.28], [2.252, 0.192, 7.334], [2.692, 1.472, 5.107], [4.458, 0.77, 8.542], [8.807, 7.499, 6.426], [10.143, 7.243, 7.29], [4.354, 6.725, 5.353], [0.648, 8.283, 9.692], [8.393, 4.073, 10.296], [6.786, 2.346, 9.596], [9.003, 0.622, 8.01], [7.481, 0.161, 7.58], [0.383, 0.033, 11.385], [3.819, 5.1, 22.478], [4.969, 3.35, 22.903], [0.105, 6.787, 17.532], [2.331, 4.944, 15.573], [2.99, 4.934, 18.818], [0.178, 10.388, 17.507], [10.219, 3.359, 22.907], [1.494, 10.317, 19.227], [6.347, 4.463, 14.403], [9.12, 8.317, 16.846], [2.527, 3.357, 22.854], [0.556, 3.907, 15.48], [5.29, 5.101, 21.089], [8.724, 2.216, 16.907], [1.381, 3.258, 19.272], [5.289, 8.602, 21.086], [10.216, 10.358, 22.902], [7.844, 8.641, 18.782], [7.774, 10.357, 22.852], [7.816, 8.606, 20.895], [5.29, 1.604, 21.084], [6.667, 3.389, 19.206], [2.524, 10.354, 22.849], [9.172, 3.31, 19.05], [9.418, 10.578, 15.73], [2.568, 1.609, 20.894], [9.43, 5.144, 17.294], [2.567, 8.608, 20.89], [1.22, 8.722, 17.277], [4.966, 10.353, 22.899], [4.964, 6.851, 22.902], [3.504, 3.816, 14.358], [5.197, 6.816, 17.429], [1.155, 10.359, 21.376], [2.682, 1.656, 18.813], [7.818, 5.105, 20.897], [10.215, 6.855, 22.903], [1.369, 6.972, 19.164], [7.773, 6.859, 22.852], [5.866, 7.172, 15.255], [6.408, 3.353, 21.377], [7.717, 1.728, 18.804], [1.158, 3.359, 21.378], [3.956, 6.802, 19.102], [6.607, 6.807, 19.183], [7.819, 1.608, 20.896], [6.722, 10.409, 19.361], [7.776, 3.356, 22.854], [0.018, 3.406, 17.539], [3.817, 8.602, 22.475], [9.067, 8.606, 22.48], [7.97, 5.122, 18.75], [6.404, 6.853, 21.378], [9.07, 5.105, 22.481], [2.523, 6.858, 22.845], [3.822, 1.603, 22.478], [3.585, 8.072, 16.942], [10.101, 4.978, 13.922], [6.406, 10.354, 21.377], [0.039, 8.608, 21.09], [8.925, 3.419, 13.7], [9.122, 6.981, 18.986], [7.026, 1.614, 14.433], [3.876, 3.172, 18.656], [9.071, 1.608, 22.481], [2.722, 8.489, 18.75], [0.04, 1.612, 21.09], [2.568, 5.103, 20.892], [1.153, 6.857, 21.374], [4.877, 9.845, 15.328], [9.131, 10.395, 18.67], [0.039, 5.107, 21.088], [1.409, 6.762, 15.786], [1.102, 8.598, 13.811], [7.927, 1.088, 15.782], [10.163, 8.505, 14.367], [2.278, 9.081, 14.753], [7.222, 3.176, 13.644], [3.887, 5.317, 16.937], [6.024, 8.72, 14.476], [6.172, 8.698, 17.537], [7.483, 9.269, 14.892], [5.582, 8.844, 12.948], [7.018, 5.844, 15.232], [10.021, 5.244, 11.998], [1.43, 4.962, 17.554], [6.624, 0.847, 17.016], [5.27, 10.122, 16.995], [2.252, 8.138, 15.981], [3.521, 9.925, 14.45], [6.829, 5.502, 16.996], [1.187, 1.605, 17.305]]}, "run_times": ["melt and quench of 2 cells with the learned potential PET-MAD, 64 runs (164 atoms): 3,076 to 6,267 s each on 4 vCPUs (AMD EPYC).", "r²SCAN relaxation, 128 runs (164 atoms): 103 to 547 s each on 16 vCPUs (AMD EPYC, Intel Xeon).", "HSE06 single point, 4 runs (164 atoms): 415 to 1,285 s each on 16 vCPUs (AMD EPYC, Intel Xeon)."]}